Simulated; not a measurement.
{"formula": "Nb4Zn5", "space_group": "I4/mmm", "property": "relaxed structure and formation energy", "method": {"name": "r²SCAN", "program": "dft", "known_error": "On alloys and other crystals with few anions or none in our tests, it missed measured formation enthalpies by 0.05 eV per atom and volumes by 1.5% on average. Its competing phases and elements may have used any of our builds. Put on one zero, their energies agreed within 0.13 meV per atom in nine of ten, but about one magnetic run in fifty ended in another state."}, "notes": ["A learned potential took the relaxation's first steps, and DFT finished it. No distortion of lower symmetry was looked for, except any that an order of spins or orbitals brings, so the crystal may be unstable against one.", "The hull is built from a list of measured and predicted phases of these elements, in the same method. Most of those were relaxed by a learned potential and then loosely by DFT, which in a few left the potential's cell as it was.", "In our tests the cohesive energies of 22 transition metals missed by 0.4 eV per atom on average, and a compound carries its elements' errors in proportion.", "The states at the Fermi level are averaged over about 0.1 eV.", "A label such as Zn1 counts that element's sites, in the structure's order.", "The formation energy is relative to bcc Nb and hcp Zn.", "Our list of phases has no other structure of this formula, so none was compared."], "structure": {"cell": {"a": 9, "c": 3.564}, "sites": [["Nb", "8i", 0.3279, 0, 0], ["Zn", "2a", 0, 0, 0], ["Zn", "8h", 0.331, 0.331, 0]], "relaxed_in": "r²SCAN", "before_relaxation": {"source": "a calculated one from the Open Quantum Materials Database", "space_group": "I4/mmm", "cell": {"a": 9.128, "c": 3.521}, "sites": [["Nb", "8i", 0.3297, 0, 0], ["Zn", "2a", 0, 0, 0], ["Zn", "8h", 0.3303, 0.3303, 0]]}}, "values": {"formation_energy_eV_per_atom": -0.096, "energy_above_hull_meV_per_atom": 112, "cohesive_energy_eV_per_atom": 3.77, "band_gap_eV": 0.0, "states_at_fermi_level_per_eV_per_atom": 0.78, "unenhanced_sommerfeld_coefficient_mJ_per_K2_per_mol_of_atoms": 1.84, "density_g_per_cm3": 8.04, "volume_Å3_per_atom": 16.04, "magnetic_order": "none", "dimensions_of_bonding": 3, "is_polar": false, "nearest_neighbours_Å": {"Zn–Zn": 2.72, "Nb–Zn": 2.74}, "neighbours": {"Nb": "7 Zn (4 at 2.74, 1 at 2.95 and 2 at 2.98 Å) and 7 Nb (4 at 2.82, 1 at 3.10 and 2 at 3.56 Å)", "Zn1": "8 Zn at 2.79 Å and 4 Nb at 2.95 Å [cuboctahedron]", "Zn2": "6 Zn (2 at 2.72, 2 at 2.79 and 2 at 3.04 Å) and 6 Nb (4 at 2.74 and 2 at 2.98 Å) [cuboctahedron]"}, "lowest_mixture_of_other_formulas": [{"formula": "Nb6Zn7", "space_group": "R-3m", "share_of_atoms": 0.867, "formation_energy_eV_per_atom": -0.204, "structure_is_from": "the Materials Project"}, {"formula": "NbZn2", "space_group": "P6_3/mmc", "share_of_atoms": 0.133, "formation_energy_eV_per_atom": -0.232, "structure_is_from": "the Materials Project"}], "energy_above_that_mixture_meV_per_atom": 112}, "notes_on_the_results": {"notes": ["The relaxed crystal is itself among the listed phases, one built by analogy with a form of V₄Zn₅.", "No lower state came from starting with parallel or opposed spins."]}, "run_times": {"relaxation_and_ground_state": ["The learned potential PET-MAD, first guess at the structure, which DFT may not use (9 atoms): 12 s on 4 vCPUs (Intel Xeon).", "r²SCAN single point, 9 runs (9 atoms): from 7 s (360 k-points, light settings) to 21 s (320 k-points, spin-polarised, light settings) on 4 vCPUs (AMD EPYC), summing to 1.9 min.", "r²SCAN single point, 3 runs (18 atoms, spin-polarised, light settings): from 8 s (160 k-points) to 23 s (180 k-points) on 16 vCPUs (AMD EPYC), summing to 42 s.", "r²SCAN relaxation, 2 runs (9 atoms): 6 s (320 k-points, 7 steps) and 12 s (648 k-points, 5 steps) on 16 vCPUs (AMD EPYC).", "r²SCAN single point with band energies (9 atoms, 375 k-points, bands at 150 k-points): 9 s on 16 vCPUs (AMD EPYC).", "Together these used 27 vCPU-minutes."]}}